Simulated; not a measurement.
{"formula": "Cd3ZnTe4", "space_group": "I-42m", "property": "point defect", "of": {"defect": "interstitial Te"}, "method": {"name": "HSE06 supercell at one k-point, with the atoms held where r²SCAN+rVV10 left them after a search in PBEsol, and corrected for its size", "program": "VASP 6.6.1, with our DFT code for the band gap and the permittivities, and pydefect 0.10.1 for the correction", "known_error": "This sort of defect wasn't checked systematically, but donors' levels deeper than 0.1 eV were 0.3 eV from measured ones on average, and anion vacancies' 0.5 eV."}, "notes": ["Charges from +2 to −2 were calculated, in a supercell of 48 atoms whose images lie 12.0 Å apart. There, at one mean-value k-point, away from Γ, VASP relaxed 16 defect structures with PBEsol, and then, with r²SCAN+rVV10, the best at each charge that the defect held. A relaxation stops, often at its first step in the second functional, once it is predicted to gain under 4 meV more in the first or 8 meV in the second, and that gain is counted. One that runs out of steps may have up to 50 meV left. The size correction (after Kumagai and Oba) uses a static permittivity of 10.4 to 10.5 by axis.", "Each charge's spin was chosen in PBEsol, at a k-point that splits degenerate levels, so a higher one may be the true one. Only its likeliest places were calculated, so a lower one may have been missed. Only the nearest neighbours are listed, so longer bonds may be left out.", "The remaining notes are on the crystal's structure and ground state.", "The gap in r²SCAN+rVV10 is typically 20 to 30% too narrow, by our tests.", "With spin–orbit coupling a gap in r²SCAN+rVV10 is usually too narrow, so it needn't be nearer the real one than the gap without."], "values": {"host_band_gap_eV": 1.71, "stable_charges": [1, 0], "transition_levels": [{"charges": "+1/0", "above_valence_band_eV": 0.33, "below_conduction_band_eV": 1.38}]}, "structure": {"cell": {"a": 6.409, "c": 12.79}, "sites": [["Cd", "2a", 0, 0, 0], ["Cd", "4d", 0, 0.5, 0.25], ["Zn", "2b", 0, 0, 0.5], ["Te", "8i", 0.2377, 0.2377, 0.3803]], "relaxed_in": "r²SCAN+rVV10", "starting_structure": "a calculated one from the Alexandria database"}, "ground_state": {"method": "r²SCAN+rVV10", "program": "our DFT code", "energy_above_hull_meV_per_atom": 4, "magnetic_order": "none"}, "notes_on_the_results": {"notes": ["VASP then ran HSE06 on three of the defect's structures and on the perfect cell, with the atoms held. Those are the states that were stable in r²SCAN or might become so, and the hybrid hasn't tested any other charge. The valence-band top is the perfect cell's highest level, moved by r²SCAN's step from its k-point to the true top, and the gap of 1.7 eV is HSE06's by our DFT code. These values leave out spin–orbit coupling, which narrows the ground state's gap by 0.27 eV.", "As the Fermi level rises through the gap, the defect's charge goes from +1 to 0. (+1/0) lies 0.33 eV above the valence-band top and 1.38 eV below the conduction-band bottom. No negative state was found to be stable in the gap.", "Counting from the valence-band top, the study from r²SCAN+rVV10's energies, in the same gap, has (+1/0) at 0.32 eV.", "At a charge of 0, it has 3 Cd at 2.74 to 3.03 Å and 1 Te at 2.81 Å, and one Te atom has moved 1.3 Å away from it. At a charge of +1, with one unpaired electron and 73% of the atoms' spin on two Te, it has 1 Te at 2.74 Å and 3 Cd at 2.79 to 3.14 Å, and one Te atom has moved 1.3 Å away from it."]}, "run_times": {"this_property": ["Our DFT code, r²SCAN single point, 2 runs (8 atoms): 5 s (32 k-points) and 12 s (147 k-points) on 4 vCPUs (Intel Xeon).", "Our DFT code, r²SCAN single point with band energies, 3 runs (8 atoms): from 6 s (32 k-points, bands at 3 k-points) to 19 s (32 k-points, bands at 39 k-points) on 4 vCPUs, summing to 40 s.", "Our DFT code, HSE06 single point (8 atoms, 75 k-points): 46 s on 16 vCPUs (Intel Xeon).", "Our DFT code, r²SCAN DFPT Γ-point phonons, permittivity and Born charges with their ground state (8 atoms, 5×5×5 k-mesh, 7×7×7 k-mesh for the density and further k-points of its own for the field's response): 4.1 min on 4 vCPUs (Intel Xeon 6975P-C).", "pydefect, finite-size charge corrections, 17 runs: 2 to 3 s each on 4 vCPUs, summing to 42 s.", "Its runs, timed or not, include those on the perfect crystal, and the semilocal search for the defect's structures."]}}